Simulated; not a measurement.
{"formula": "Pb4Ti2Ta2O13", "space_group": "Imm2", "property": "spin–orbit splittings at the band edges", "method": {"name": "r²SCAN with spin–orbit coupling", "program": "dft", "known_error": "In our tests on 11 semiconductors with no atom heavier than tellurium, r²SCAN's split-off energies were typically 5% under the measured ones (in Carrier and Wei, arXiv:cond-mat/0403409), while its gaps are usually too narrow, and its spin splittings have had only one test against measurement (Sakano et al., arXiv:1205.3005)."}, "notes": ["The bands, and so the gap, were made self-consistent with spin–orbit coupling, with no atom moved.", "Coordinates of k are in the reciprocal axes of the conventional cell.", "The remaining notes are on the crystal's structure and ground state.", "The gap in r²SCAN is typically 20 to 30% too narrow, by our tests.", "With spin–orbit coupling a gap in r²SCAN is usually too narrow, so it needn't be nearer the real one than the gap without."], "values": {"r²SCAN_gap_without_the_coupling_eV": 1.98, "r²SCAN_gap_with_the_coupling_eV": 1.86, "valence_top_at": "near k = (0.46, 0, 0.13)", "conduction_bottom_at": "Γ", "valence_spin_splitting_meV": 17, "conduction_spin_splitting_meV": 0, "conduction_spin_splitting_coefficient_α_eV_Å": 0.11}, "structure": {"cell": {"a": 7.353, "b": 7.42, "c": 10.499}, "sites": [["Pb", "4c", 0.2552, 0, 0], ["Pb", "4d", 0, 0.2626, 0.2409], ["Ti", "4c", 0.2477, 0, 0.5021], ["Ta", "4d", 0, 0.2511, 0.7563], ["O", "2a", 0, 0, 0.1216], ["O", "2a", 0, 0, 0.4526], ["O", "2a", 0, 0, 0.8277], ["O", "2b", 0, 0.5, 0.0769], ["O", "2b", 0, 0.5, 0.6903], ["O", "8e", 0.1887, 0.3112, 0.8845], ["O", "8e", 0.1971, 0.1963, 0.6346]], "relaxed_in": "r²SCAN", "starting_structure": "a guess, made by putting other elements into another crystal's structure, and relaxing or resizing it with learned potentials"}, "ground_state": {"method": "r²SCAN", "program": "dft", "energy_above_hull_meV_per_atom": 0, "magnetic_order": "none"}, "notes_on_the_results": {"notes": ["Without the coupling, neither edge is a threefold level that lies clear of the other bands, so no split-off energy is given.", "Spins at the valence edge: the band's two branches lie 17 meV apart, with their spins along [0 1 0]. The edge is a valley away from the k-points at which time reversal makes them meet, so it has no linear coefficient. Of such points the band comes nearest to the edge at the zone-boundary point k = (0, 0.5, 0.5), 6.8 meV lower, near which its branches part by 2αk, with α of 0.10 eV Å roughly along [0 2 1], under 0.05 along [1 0 0], and next to nothing at right angles to both.", "Spins at the conduction edge: the band's two branches lie within 1 meV of each other. Near Γ they part by 2αk, with a linear coefficient α of 0.11 eV Å along [0 1 0] and next to nothing across it. The spins keep mostly to one axis, along [1 0 0]. Their component along it makes up 100% of their squared length, with each direction of k weighted by its splitting squared. Rashba's pattern makes up 50% of the spins' squared length, with the same weights."]}, "run_times": {"this_property": ["r²SCAN+SOC single point with band energies (21 atoms, 3×3×3 k-mesh, with a search for the band edges over many further k-points): 1.7 min on 16 vCPUs (Intel Xeon)."]}}